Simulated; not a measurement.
{"formula": "Sr2(HF)2(HF2)2(PF6)F", "space_group": "P4_122", "property": "refractive index and optical absorption", "method": {"name": "r²SCAN by independent particles, moved to HSE06's gap, without excitons, local fields, phonons or spin–orbit coupling", "program": "dft", "known_error": "In our tests on 54 crystals with direct gaps over 1.2 eV, it missed the refractive index measured below the gap by 3% on average, while Abbe numbers were about a quarter too high, and absorption near the edge was often only half the measured."}, "notes": ["The onsets rest on HSE06's gap, which is too narrow in such halides, and leave out excitons, which lower a real edge and so take back part of that error. In our tests on five, that gap lay from 1.5 eV under the measured edge of absorption to 0.3 above it.", "The remaining notes are on the crystal's structure and ground state.", "The gap of a halide in r²SCAN is typically 25 to 35% too narrow, by our tests."], "structure": {"cell": {"a": 7.371, "c": 17.915}, "sites": [["Sr", "8d", 0.2574, 0.2613, 0.041], ["P", "4a", 0, 0.7711, 0], ["H", "8d", 0.1115, 0.3613, 0.8734], ["H", "8d", 0.3848, 0.4662, 0.1933], ["F", "4b", 0.5, 0.487, 0], ["F", "8d", 0.0508, 0.2276, 0.5878], ["F", "8d", 0.0635, 0.2894, 0.9274], ["F", "8d", 0.0722, 0.1508, 0.2645], ["F", "8d", 0.1508, 0.3826, 0.4849], ["F", "8d", 0.1602, 0.4313, 0.8223], ["F", "8d", 0.2937, 0.4435, 0.1543]], "relaxed_in": "r²SCAN", "starting_structure": "a measured one from the Crystallography Open Database"}, "values": {"refractive_index_at_long_wavelengths": 1.38, "electronic_permittivity": 1.89, "refractive_index_at_589_nm": 1.38, "refractive_index_at_589_nm_by_polarisation": {"across c": 1.37, "along c": 1.39}, "birefringence_at_long_wavelengths": 0.021, "birefringence_at_589_nm": 0.021, "abbe_number": 130, "onset_of_direct_absorption_at_1_per_μm_eV": 10.24, "onset_above_band_gap_eV": 0.27, "onset_of_direct_absorption_at_10_per_μm_eV": 11.17, "direct_absorption_at_589_nm_per_μm": 0, "efficiency_of_an_ideal_solar_cell_0.5_μm_thick_by_direct_absorption_percent": 0.0}, "ground_state": {"method": "r²SCAN", "program": "dft", "energy_above_hull_meV_per_atom": 0, "magnetic_order": "none"}, "notes_on_the_results": {"notes": ["Every transition is moved up by 1.42 eV, which makes the least direct gap 9.97 eV, as in HSE06. That is also its band gap.", "The transition across r²SCAN's least direct gap, at Γ, is weak: its Kane energy 2|p|²/m is 0.07 eV, as a mean over polarisations (0.00 across c and 0.21 along c). That is summed over the 2 transitions within about 0.03 eV of the lowest. The first transition at that point whose mean Kane energy is 1 eV or more lies 0.28 eV higher.", "Some polarisation reaches 1 per μm at 10.17 eV, and at 10.27 eV all of them do, a spread of 0.10 eV. By axis, it is first reached at 10.27 eV across c and 10.17 eV along c.", "Up to 17 eV, the mean ε₂, smoothed by 0.1 eV, has peaks of 1.8 at 13.9 eV and 1.1 at 15.8 eV."]}, "run_times": {"this_property": ["HSE06 single point with band energies (80 atoms, 8 k-points, bands at 3 k-points): 86 s on 32 vCPUs (Intel Xeon).", "r²SCAN single point with independent-particle optics (80 atoms, 16 k-points, 557 bands, k·p interpolation between the k-points): 85 s on 16 vCPUs (AMD EPYC).", "r²SCAN single point with independent-particle optics (80 atoms, 16 k-points, 1 k-point for the optics, 230 empty bands): 1.7 min on 16 vCPUs (AMD EPYC).", "Together these used 95 vCPU-minutes."]}}